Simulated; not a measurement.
{"formula": "CdGaSbTe", "space_group": "R3m", "property": "electric field gradients and quadrupole couplings", "method": {"name": "r²SCAN+rVV10", "program": "dft", "known_error": "In our tests on 74 crystals, 83 quadrupole couplings of various elements lay typically 10% from the measured ones, and within 25% four times in five, though small ones can be far off."}, "notes": ["The gradients are for atoms at rest. Vzz is the tensor's principal value of largest size. A coupling is the size of eQVzz/h, for the isotope's tabulated quadrupole moment Q (Stone, IAEA, INDC(NDS)-0833, 2021).", "Spin–orbit coupling is left out, which can move the gradients at and beside Sb and Te. In our tests it moved some heavy elements' by next to nothing, and Bi's in Bi₂Se₃ by over half.", "The remaining notes are on the crystal's structure and ground state.", "The ground state's two gaps alone don't show whether spin–orbit coupling has inverted the bands.", "Without spin–orbit coupling, a narrow gap in r²SCAN+rVV10 of a compound of Sb, Te, Hg or Tl can be too wide as well as too narrow.", "With spin–orbit coupling a gap in r²SCAN+rVV10 is usually too narrow, unless the bands are inverted, so it needn't be nearer the real one than the gap without."], "structure": {"cell": {"a": 4.419, "c": 22.231}, "sites": [["Cd", "3a", 0, 0, 0], ["Ga", "3a", 0, 0, 0.4945], ["Sb", "3a", 0, 0, 0.1249], ["Te", "3a", 0, 0, 0.6143]], "relaxed_in": "r²SCAN+rVV10", "starting_structure": "a calculated one, made by putting other elements into a structure from the Materials Project or the Crystallography Open Database and relaxing it with the learned potential PET-OMat"}, "values": {"sites": {"Cd": {"Vzz_1e21_V_per_m2": -5.86, "asymmetry": 0.0}, "Ga": {"Vzz_1e21_V_per_m2": 3.74, "asymmetry": 0.0, "isotope": "69Ga", "quadrupole_coupling_size_MHz": 15.5, "highest_NQR_line_MHz": 7.73}, "Sb": {"Vzz_1e21_V_per_m2": -10.4, "asymmetry": 0.0, "Vzz_axis": "along c (towards a neighbouring Cd)", "isotope": "121Sb", "quadrupole_coupling_size_MHz": 136, "highest_NQR_line_MHz": 40.9}, "Te": {"Vzz_1e21_V_per_m2": 18.5, "asymmetry": 0.0}}}, "ground_state": {"method": "r²SCAN+rVV10", "program": "dft", "energy_above_hull_meV_per_atom": 42, "magnetic_order": "none"}, "notes_on_the_results": {"notes": ["By Löwdin's projections, Sb's p orbital along the axis of Vzz holds 1.39 electrons, and the two across it 1.11 each on average. These counts move charge from anions to cations, so they compare only between sites with like neighbours, and to about 0.03 electron. In our tests such counts followed large changes of a gradient, but not always those of about 10%."]}, "run_times": {"this_property": ["r²SCAN+rVV10 single point with electric field gradients (4 atoms, 338 k-points): 8 s on 4 vCPUs (AMD EPYC).", "r²SCAN+rVV10 single point (4 atoms, 338 k-points): 10 s on 4 vCPUs (AMD EPYC).", "Together these used 72 vCPU-seconds."]}}